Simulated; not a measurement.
{"formula": "Ba2CdAmO6", "space_group": "Fm-3m", "property": "effective masses", "method": {"name": "r²SCAN without spin–orbit coupling or phonons, as the bare bands' conductivity masses, averaged over each edge's carriers at 300 K", "program": "The DFT code and BoltzTraP2 26.3.1"}, "notes": ["The distance to the next band is the least at one k-point, among the states within 0.1 eV of the edge.", "The masses are averaged over magnetic domains.", "The moments are held in their order, which a real crystal may have lost at 300 K. Another order, even of nearly the same energy, can halve or double a heavy mass.", "Values are capped at 50 mₑ. A heavier mass is only rough, and the interpolation's noise can make it far too light.", "In reality an actinide's 5f bands are much changed by spin–orbit coupling and by correlation, which are left out, so the figures for any edge that is made of them are only a rough guide.", "The remaining notes are on the crystal's structure and ground state.", "Nearly all the compounds of Am from which the hull is built are copies of like elements' compounds, so a missing competing phase is likelier than usual.", "A partly filled 5f shell has several states in r²SCAN, and a calculation can end in one that is up to 0.1 eV per atom above the lowest, with another gap and another ranking of the magnetic orders. In our tests against measurement, r²SCAN bound trivalent americium too weakly, by about 0.8 eV for each Am atom, and tetravalent by 0.4. So it can make americium divalent where it really isn't.", "r²SCAN puts the filled 5f levels of americium too high and the empty ones too low, so the real gap may be much wider than r²SCAN's, as it was by 1.5 to 2 eV in our tests of three dioxides.", "With spin–orbit coupling a gap in r²SCAN is usually too narrow, so it needn't be nearer the real one than the gap without.", "r²SCAN can choose the wrong magnetic order, or give one to a crystal that really has none."], "caution": "Some of these results are doubtful; see the notes after them.", "structure": {"cell": {"a": 8.578}, "sites": [["Ba", "8c", 0.25, 0.25, 0.25], ["Cd", "4a", 0, 0, 0], ["Am", "4b", 0.5, 0.5, 0.5], ["O", "24e", 0.2607, 0, 0]], "relaxed_in": "r²SCAN", "starting_structure": "a guess, made by putting other elements into another crystal's structure, with its cell estimated from like compounds, by learned potentials and a fit to DFT's volumes"}, "values": {"electron_mass_mₑ": "over 50", "electron_density_of_states_mass_mₑ": 18, "effective_density_of_conduction_states_at_300_K_per_cm3": 1.9e+21, "distance_to_the_next_conduction_band_of_its_spin_eV": 0.72, "hole_mass_mₑ": 5.9, "hole_density_of_states_mass_mₑ": 7.0, "effective_density_of_valence_states_at_300_K_per_cm3": 4.7e+20, "distance_to_the_next_valence_band_of_its_spin_eV": 0.0}, "ground_state": {"method": "r²SCAN", "program": "dft", "energy_above_hull_meV_per_atom": 0, "magnetic_order": "antiferromagnetic"}, "notes_on_the_results": {"notes": ["Electrons: 52 mₑ in all directions. Their density-of-states mass, with all bands and valleys, is 17.7 mₑ. At the edge's own wavevector, the next band of its spin lies 1.03 eV higher. Among the states within 0.1 eV of the edge, that vertical distance falls to about 0.72 eV.", "The gap of these bands, 0.59 eV, is well under HSE06's, 2.37, so their edges may be other states than the real ones, or have other shapes.", "The magnetic cell is twice as large as the crystal's primitive cell. That folds the bands, so the next band can be the same one, brought from another wavevector.", "The remaining notes are on the crystal's structure and ground state.", "The ground state's moments on americium are the spins alone, without the orbital moments that spin–orbit coupling brings. The real moments on americium, and their order, may be quite different, or they may vanish.", "A distortion to a lower symmetry strains the crystal by up to 0.7% and shifts atoms by up to 0.05 Å, which is averaged out in the structure that is given."], "on_the_method": {"known_error": "We have no test on magnets or on bands as narrow as its electrons' and holes', whose masses depend strongly on the functional, and whose real carriers often hop as small polarons."}}, "run_times": {"this_property": ["r²SCAN single point with band energies, 4 runs (20 atoms, 108 k-points, spin-polarised): from 15 s (bands at 30 k-points) to 2.6 min (bands at 320 k-points) on 16 vCPUs, summing to 5.6 min.", "BoltzTraP2, band interpolation and Boltzmann transport (20 atoms, 10 bands, 133 irreducible k-points): 3 s on 4 vCPUs (AMD EPYC).", "Together these used 90 vCPU-minutes."]}}